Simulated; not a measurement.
{"formula": "Nb3Ni2Si", "space_group": "Fd-3m", "property": "orbital make-up of the electronic states", "method": {"name": "r²SCAN, with Löwdin's projections of the states", "program": "our DFT code", "known_error": "In our tests on 61 crystals, our DFT code and VASP agreed within 0.05 eV on a centre and 1 point on a share nine times in ten, but another choice of orbitals often changes a share by 10 to 60% of itself, and typically moves a centre by 0.1 eV, or by 0.3 for an early metal's d and 0.7 for a metal's p."}, "notes": ["Our DFT code projects the states on free atoms' orbitals, made orthogonal by Löwdin's method, and our own script averages over energy, so counts and shares are approximate.", "A shell's centre is the mean energy of the middle 80% of its filled states, over all its element's atoms, and its marks are the means around their 10% and 90% points. Its count includes its share of the bonds, so a formally empty shell has one too.", "Energies are from the Fermi level, and states are counted down to −12 eV, or −17 for Nb 4d and Si 3p. A shell may have gaps between its marks, so its centre is a mean and needn't be a level. Weight in a distant band can pull a mark far out, and the centre too.", "Densities of states are of both spins, and are converged to about 5%, except beside narrow peaks and in dips. Those at the Fermi level are averaged over about 0.1 eV, so beside a steep edge they take in its tail.", "The rest of the states lies in shells that aren't named, such as most elements' outer s, or in no orbital, as between the atoms. Most metals' empty p shells aren't projected on, so their neighbours' counts and shares take in part of that weight."], "values": {"filled_shells": {"Nb 4d": {"electrons_per_atom": 4.3, "centre_eV": -2.27, "lower_mark_eV": -4.8, "upper_mark_eV": -0.5}, "Ni 3d": {"electrons_per_atom": 8.8, "centre_eV": -2.55, "lower_mark_eV": -4.2, "upper_mark_eV": -0.9}, "Si 3p": {"electrons_per_atom": 3.1, "centre_eV": -4.29, "lower_mark_eV": -6.4, "upper_mark_eV": -1.1}}, "states_at_the_fermi_level_per_eV_per_atom": 0.71, "mean_states_per_eV_per_atom_in_ranges_from_the_fermi_level": {"−1.5 to 0 eV": 0.95, "−0.3 to 0 eV": 0.66, "0 to 0.3 eV": 0.92, "0 to 1.5 eV": 0.72}, "shares_at_the_fermi_level_percent": {"Nb 4d": 65, "Ni 3d": 28, "Si 3p": 3, "the rest": 4}, "states_at_the_fermi_level_per_eV_per_atom_of_its_element": {"Nb 4d": 0.93, "Ni 3d": 0.6, "Si 3p": 0.11}}, "structure": {"origin_choice": 2, "cell": {"a": 11.153}, "sites": [["Nb", "48f", 0.4212, 0.125, 0.125], ["Ni", "32e", 0.2071, 0.2071, 0.2071], ["Si", "16c", 0, 0, 0]], "relaxed_in": "r²SCAN", "starting_structure": "a calculated one from the Materials Project"}, "ground_state": {"method": "r²SCAN", "program": "our DFT code", "energy_above_hull_meV_per_atom": 56, "magnetic_order": "none"}, "notes_on_the_results": {"notes": ["Within 1.5 eV of the Fermi level the density of states, per eV and atom and averaged over about 0.1 eV, is highest (1.38) at −0.80 eV. It stays above half of that from −1.18 to −0.18 eV. Within 1.5 eV of the Fermi level it is lowest (0.32) at +1.10 eV."]}, "run_times": {"this_property": ["Our DFT code, r²SCAN single point with density of states (24 atoms, 6×6×6 k-mesh, 10×10×10 k-mesh for the density of states): 39 s on 16 vCPUs (AMD EPYC)."]}}